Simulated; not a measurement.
{"formula": "Ta2PdS6", "space_group": "C2/m", "property": "doping limits", "method": {"name": "r²SCAN+rVV10 supercells of the charged native defects, at one k-point, corrected for their size, and set against HSE06's band edges", "program": "VASP 6.6.1, with our DFT code for the band edges and the permittivity, and pydefect 0.10.1 for the correction", "known_error": "Where two crystals' limits differed by 0.75 eV or more, the one with the lower value had reached the higher measured carrier density in 26 of 26 p-type pairs, mostly against three oxides, and 36 of 47 n-type ones, and in wide gaps the limits can be too hopeful by 0.7 eV or more."}, "notes": ["A limit is the Fermi level at which the first of these native defects costs nothing, and says nothing of whether a dopant dissolves or is shallow.", "The values leave out spin–orbit coupling."], "caution": "The crystal's structure or ground state is in some doubt; see the notes after the results.", "values": {"host_band_gap_eV": 0.3, "p_type_limit_above_valence_band_eV": -0.34, "n_type_limit_below_conduction_band_eV": -1.01, "growth_for_these_limits": "the best for each doping"}, "structure": {"cell": {"a": 11.893, "b": 3.278, "c": 9.992, "beta": 115.71}, "sites": [["Pd", "2a", 0, 0, 0], ["Ta", "4i", 0.3151, 0, 0.7059], ["S", "4i", 0.0128, 0, 0.241], ["S", "4i", 0.2172, 0, 0.1277], ["S", "4i", 0.3397, 0, 0.4592]], "relaxed_in": "r²SCAN+rVV10", "starting_structure": "a measured one from the Crystallography Open Database"}, "ground_state": {"method": "r²SCAN+rVV10", "program": "our DFT code", "energy_above_hull_meV_per_atom": 0, "magnetic_order": "none"}, "notes_on_the_results": {"notes": ["The limits are from vacancies of Pd, Ta and S; interstitial Pd, Ta and S; the antisites S on Pd, S on Ta, Pd on S, Ta on S, Ta on Pd and Pd on Ta. Net charges are in brackets, with any spin. With its electrons paired, each is taken at its usual charges, or, if it has none, at growing charges of both signs, up to one that is too great for it, and beyond 4 only as far as its ions' full charges lead. Unpaired electrons are tried where one of those states has a level for them. A listed state needn't be the defect's stable one anywhere in the gap, and at a high charge may include carriers that the host traps beside it. The supercell has 54 atoms, and its images lie 9.8 Å apart. There, at one mean-value k-point, away from Γ, VASP relaxed 118 defect structures with PBEsol, and then, with r²SCAN+rVV10, each defect's best at each charge that it held. A relaxation stops, often at its first step in the second functional, once it is predicted to gain under 4 meV more in the first or 8 meV in the second, and that gain is counted. One that runs out of steps may have up to 50 meV left. The size correction (after Kumagai and Oba) uses a static permittivity of 6 to 62 by axis, from our DFT code's perturbation theory with r²SCAN. That functional gives this crystal next to no gap, so the permittivity is a rough one, from a coarse k-mesh that avoids the points of high symmetry, and with the response to a field in HSE06.", "Aligned by the mean electrostatic potential, HSE06's valence-band top lies 0.30 eV below r²SCAN+rVV10's, and its conduction-band bottom 0.09 eV above r²SCAN+rVV10's, whose bands overlap by 0.08 eV with the supercell's settings. Since its bands meet or nearly do, r²SCAN+rVV10's edges needn't be the same states as HSE06's, so whatever rests on them is rough. The chemical potentials are bounded by the crystal's competing phases, calculated in our DFT code with r²SCAN+rVV10 at 0 K. Any lower form of its own formula is ignored.", "p-type limit: −0.34 eV, counted from the valence-band top into the gap, and so inside the band. Only with the Fermi level there would interstitial Pd (2+) cost nothing. This is in the growth that favours p-type doping most, with chemical potentials, counted from the elements at 0 K, of −1.13 eV for Pd, −3.86 eV for Ta and 0.00 eV for S, in equilibrium with elemental S and solid TaS₃ from the Materials Project.", "In that growth, with the Fermi level at the valence-band top, the formation energies, in the order in which the donors would pin it, are 0.68 eV for interstitial Pd (2+), 2.78 eV for interstitial Ta (5+), 2.68 eV for interstitial Ta (4+, spin 1/2), 1.48 eV for the S vacancy (2+), 6.58 eV for Ta on S (7+), 5.02 eV for Ta on S (5+), 1.04 eV for interstitial Pd (+, spin 1/2), 6.34 eV for Ta on S (6+, spin 1/2), 4.85 eV for Ta on S (4+, spin 1/2), 2.67 eV for Pd on S (2+), 5.24 eV for Ta on S (3+, spin 1), 2.69 eV for Ta on Pd (+), 5.56 eV for Ta on S (2+, spin 1/2), 3.06 eV for Pd on S (+, spin 1/2), 3.54 eV for S on Ta (+) and 6.50 eV for Ta on S (+). Where a defect costs more at a greater charge, by these energies it never takes that charge with the Fermi level in the gap. Interstitial Pd (2+) has 6 S at 2.39 to 2.68 Å.", "n-type limit: −1.01 eV, counted from the conduction-band bottom into the gap, and so inside the band. Only with the Fermi level there would the Pd vacancy (2−) cost nothing. This is in the growth that favours n-type doping most, with chemical potentials, counted from the elements at 0 K, of −0.41 eV for Pd, −2.55 eV for Ta and −0.56 eV for S, in equilibrium with solid Ta₂Pd₃S₈ (structure by analogy) and solid Pd₉Ta₂₀S₅₀ from the Materials Project. The limit depends on how stable solid Ta₂Pd₃S₈ really is, for which only a predicted structure was used.", "In that growth, with the Fermi level at the conduction-band bottom, the formation energies, in the order in which the acceptors would pin it, are 2.01 eV for the Pd vacancy (2−), 5.43 eV for the Ta vacancy (3−), 2.34 eV for the Pd vacancy (−, spin 1/2), 5.29 eV for the Ta vacancy (2−, spin 1/2), 3.00 eV for Pd on Ta (−) and 4.46 eV for S on Ta (−). Where a defect costs more at a greater charge, by these energies it never takes that charge with the Fermi level in the gap. Around the Pd vacancy (2−), its 4 nearest S (at first 2.34 Å away) move about 0.1 Å outwards.", "S on Pd (2+), S on Pd (+), S on Ta (3+), S on Ta (2+), Pd on S (4+), Pd on S (3+), Ta on Pd (3+) and Ta on Pd (2+) are left out, since each doesn't hold that charge here, and takes electrons from the valence band or from distant atoms. The S vacancy (2−), the S vacancy (−), the Ta vacancy (5−), the Ta vacancy (4−), interstitial S (2−), interstitial S (−), S on Pd (2−), S on Pd (−), S on Ta (3−), S on Ta (2−), Pd on S (2−), Pd on S (−), Pd on Ta (3−), Pd on Ta (2−), Ta on S (−), Ta on S (3−) and Ta on S (2−) are left out, since each doesn't hold that charge here, and gives electrons to the conduction band or to distant atoms. Whether a defect holds a charge was tested only in PBEsol or r²SCAN, so a state that is left out might be held with the Fermi level between r²SCAN's band edge and HSE06's. Both limits lie beyond r²SCAN's own band edges, so such a state could pin the Fermi level sooner. A hole or an electron in a wide orbital that is made of a band's own states is taken to move with that band's edge from r²SCAN to HSE06. The formation energies above include that change, which is 0.09 eV for interstitial Pd (+, spin 1/2), 0.60 eV for S on Ta (+), 0.30 eV for Pd on S (+, spin 1/2), 0.09 eV for Ta on S (3+, spin 1), 0.60 eV for Ta on S (7+), 0.18 eV for Ta on S (2+, spin 1/2) and 0.60 eV for Ta on S (6+, spin 1/2). Far inside a band, a charge state that wasn't calculated can form first. So may one that the defect doesn't hold at the band's edge. Such a limit can therefore be too hopeful, by up to about 1 eV.", "The remaining notes are on the crystal's structure and ground state.", "The ground state's bands, in r²SCAN+rVV10, touch or overlap only slightly, and that functional can close a real gap."]}, "run_times": {"this_property": ["Our DFT code, r²SCAN single point (9 atoms, 54 k-points): 6 s on 4 vCPUs (AMD EPYC).", "Our DFT code, r²SCAN single point (9 atoms, 525 k-points): 9 s on 16 vCPUs (AMD EPYC).", "Our DFT code, r²SCAN single point with band energies, 3 runs (9 atoms, 288 k-points): from 7 s (bands at 63 k-points) to 29 s (bands at 1,215 k-points) on 16 vCPUs, summing to 50 s.", "Our DFT code, r²SCAN single point with band energies (9 atoms, 288 k-points, bands at 25 k-points): 15 s on 4 vCPUs (AMD EPYC).", "Our DFT code, HSE06 single point with band energies, 3 runs (9 atoms, 108 k-points): from 2.1 min (bands at 6 k-points) to 2.4 min (bands at 11 k-points) on 16 vCPUs (AMD EPYC), summing to 6.8 min.", "Our DFT code, HSE06 single point (9 atoms, 108 k-points): 93 s on 16 vCPUs (AMD EPYC).", "Our DFT code, r²SCAN single point with band energies (9 atoms, 108 k-points, bands at 4 k-points): 9 s on 4 vCPUs (AMD EPYC).", "Our DFT code, r²SCAN DFPT permittivity and Born charges with their ground state, stopped by an error (9 atoms, 54 k-points): 68 s on 16 vCPUs (AMD EPYC).", "Our DFT code, HSE06 DFPT permittivity and Born charges with their ground state (9 atoms, 54 k-points): 29 min on 16 vCPUs (AMD EPYC).", "Our DFT code, r²SCAN DFPT Γ-point phonons with their ground state (9 atoms, 54 k-points): 3.5 min on 16 vCPUs (AMD EPYC).", "pydefect, finite-size charge corrections, 143 runs: 2 to 3 s each on 4 vCPUs, summing to 6.1 min.", "Its runs, timed or not, include those on the perfect crystal, and any on an element, but not those behind its hull of competing phases."]}}